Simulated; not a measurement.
{"formula": "V7Ru", "space_group": "Im-3m", "property": "orbital make-up of the electronic states", "method": {"name": "r²SCAN, with Löwdin's projections of the states", "program": "our DFT code", "known_error": "In our tests on 61 crystals, our DFT code and VASP agreed within 0.05 eV on a centre and 1 point on a share nine times in ten, but another choice of orbitals often changes a share by 10 to 60% of itself, and typically moves a centre by 0.1 eV, or by 0.3 for an early metal's d and 0.7 for a metal's p."}, "notes": ["Our DFT code projects the states on free atoms' orbitals, made orthogonal by Löwdin's method, and our own script averages over energy, so counts and shares are approximate.", "A shell's centre is the mean energy of the middle 80% of its filled states, over all its element's atoms, and its marks are the means around their 10% and 90% points. Its count includes its share of the bonds, so a formally empty shell has one too.", "Energies are from the Fermi level, and states are counted down to −12 eV, or −17 for V 3d. A shell may have gaps between its marks, so its centre is a mean and needn't be a level. Weight in a distant band can pull a mark far out, and the centre too.", "Densities of states are of both spins, and are converged to about 5%, except beside narrow peaks and in dips. Those at the Fermi level are averaged over about 0.1 eV, so beside a steep edge they take in its tail.", "The rest of the states lies in shells that aren't named, such as most elements' outer s, or in no orbital, as between the atoms. Most metals' empty p shells aren't projected on, so their neighbours' counts and shares take in part of that weight."], "caution": "The crystal's structure or ground state is in some doubt; see the notes after the results.", "structure": {"cell": {"a": 5.952}, "sites": [["V", "6b", 0, 0.5, 0.5], ["V", "8c", 0.25, 0.25, 0.25], ["Ru", "2a", 0, 0, 0]], "relaxed_in": "r²SCAN", "starting_structure": "a calculated one, made by putting other elements into a structure from the Materials Project or the Crystallography Open Database and relaxing it with the learned potential PET-OMat"}, "values": {"filled_shells": {"V 3d": {"electrons_per_atom": 4.0, "centre_eV": -1.44, "lower_mark_eV": -3.4, "upper_mark_eV": -0.3}, "Ru 4d": {"electrons_per_atom": 7.3, "centre_eV": -3.16, "lower_mark_eV": -4.1, "upper_mark_eV": -1.6}}, "states_at_the_fermi_level_per_eV_per_atom": 1.25, "mean_states_per_eV_per_atom_in_ranges_from_the_fermi_level": {"−1.5 to 0 eV": 1.56, "−0.3 to 0 eV": 1.66, "0 to 0.3 eV": 0.97, "0 to 1.5 eV": 0.77}, "shares_at_the_fermi_level_percent": {"V 3d": 84, "Ru 4d": 4, "the rest": 12}, "states_at_the_fermi_level_per_eV_per_atom_of_its_element": {"V 3d": 1.2, "Ru 4d": 0.37}}, "ground_state": {"method": "r²SCAN", "program": "our DFT code", "energy_above_hull_meV_per_atom": 15, "magnetic_order": "ferromagnetic", "kind_of_order_is_decided_in_this_method": false}, "notes_on_the_results": {"notes": ["Within 1.5 eV of the Fermi level the density of states, per eV and atom and averaged over about 0.1 eV, is highest (1.84) at −0.30 eV. It stays above half of that from −1.48 to +0.18 eV. Within 1.5 eV of the Fermi level it is lowest (0.42) at +0.45 eV.", "The remaining notes are on the crystal's structure and ground state.", "The crystal lies 15 meV per atom above another structure of this formula, one from Alexandria in space group I4/mmm.", "The magnetic order is undecided, since the lowest states are too close to rank with confidence. DFT often gives a metal weak moments that the real one lacks, so this one's may not be real."]}, "run_times": {"this_property": ["Our DFT code, r²SCAN single point with density of states, 2 runs (8 atoms, 16×16×16 k-mesh for the density of states, spin-polarised): 20 s (9×9×9 k-mesh) and 32 s (13×13×13 k-mesh) on 16 vCPUs (Intel Xeon)."]}}